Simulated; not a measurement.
{"formula": "Sr2AgPuO6", "space_group": "C2/m", "property": "orbital make-up of the electronic states", "method": {"name": "r²SCAN+U (U = 1 eV on Pu), with Löwdin's projections of the states", "program": "dft", "known_error": "We haven't tested it with a U on an f shell, and without a U another choice of orbitals often changes a share by 10 to 60% of itself, and typically moves a centre by 0.1 eV, or by 0.3 for an early metal's d and 0.7 for a metal's p."}, "notes": ["The DFT code projects the states on free atoms' orbitals, made orthogonal by Löwdin's method, and our own script averages over energy, so counts and shares are approximate.", "A shell's centre is the mean energy of the middle 80% of its filled states, over all its element's atoms, and its marks are the means around their 10% and 90% points. Its count includes its share of the bonds, so a formally empty shell has one too.", "What a shell has below the lowest energy that is counted, as in the 2s bands of N, O and F, is left out, so its count can be short.", "Energies are from the valence-band top, and states are counted down to −12 eV. A shell may have gaps between its marks, so its centre is a mean and needn't be a level. Weight in a distant band can pull a mark far out, and the centre too.", "The U lowers the filled states of the shell that it acts on and raises the empty ones, so these figures depend on its size.", "In reality the 5f states of Pu are much changed by spin–orbit coupling and by correlation, which are left out, so their figures are only a rough guide.", "The shares of the highest filled and the lowest empty state are means over any states that are degenerate with them. Those within 0.3 eV can differ, since a flatter band nearby can outweigh that state.", "The rest of the states lies in shells that aren't named, such as most elements' outer s, or in no orbital, as between the atoms. Most metals' empty p shells aren't projected on, so their neighbours' counts and shares take in part of that weight.", "The empty d shell of Sr is projected on for the shares, and not for the counts.", "The d shells of Sr and Pu are wide enough to take in part of the neighbours' states, so their weight in the filled states can be too high.", "The remaining notes are on the crystal's structure and ground state.", "With spin–orbit coupling a gap in r²SCAN+U is usually too narrow, so it needn't be nearer the real one than the gap without.", "r²SCAN+U can choose the wrong magnetic order, or give one to a crystal that really has none."], "caution": "The crystal's structure or ground state is in some doubt; see the notes after the results.", "structure": {"cell": {"a": 10.367, "b": 5.838, "c": 6.003, "beta": 124.15}, "sites": [["Ag", "2a", 0, 0, 0], ["Sr", "4i", 0.2504, 0, 0.7312], ["Pu", "2d", 0, 0.5, 0.5], ["O", "4i", 0.2826, 0, 0.173], ["O", "8j", 0.064, 0.2607, 0.3372]], "relaxed_in": "r²SCAN+U (U = 1 eV on Pu)", "starting_structure": "a calculated one from the Alexandria database"}, "values": {"filled_shells": {"Ag 4d": {"electrons_per_atom": 9.7, "centre_eV": -2.25, "lower_mark_eV": -4.2, "upper_mark_eV": -0.5}, "Pu 6d": {"electrons_per_atom": 1.7, "centre_eV": -4.31, "lower_mark_eV": -4.9, "upper_mark_eV": -3.1}, "Pu 5f": {"electrons_per_atom": 4.7, "centre_eV": -2.7, "lower_mark_eV": -4.0, "upper_mark_eV": -0.9}, "O 2p": {"electrons_per_atom": 4.8, "centre_eV": -3.06, "lower_mark_eV": -4.7, "upper_mark_eV": -1.3}}, "shares_within_0.3_eV_of_the_valence_band_top_percent": {"Ag 4d": 42, "O 2p": 39, "Pu 5f": 12, "Pu 6d": 1, "the rest": 5}, "shares_within_0.3_eV_of_the_conduction_band_bottom_percent": {"Pu 5f": 77, "O 2p": 17, "Sr 4d": 2, "Ag 4d": 1, "the rest": 3}, "shares_of_the_highest_filled_state_percent": {"O 2p": 42, "Ag 4d": 41, "Pu 5f": 10, "Pu 6d": 1, "Sr 4d": 1, "the rest": 6}, "shares_of_the_lowest_empty_state_percent": {"Pu 5f": 78, "O 2p": 13, "Sr 4d": 3, "the rest": 6}}, "ground_state": {"method": "r²SCAN+U", "program": "dft", "energy_above_hull_meV_per_atom": 59, "magnetic_order": "antiferromagnetic"}, "notes_on_the_results": {"notes": ["The remaining notes are on the crystal's structure and ground state.", "The ground state's moments on plutonium are the spins alone, without the orbital moments that spin–orbit coupling brings. The real moments on plutonium, and their order, may be quite different, or they may vanish.", "The electrons with a U may settle in several states, and this is the lowest that a search found in this cell."]}, "run_times": {"this_property": ["r²SCAN+U single point with density of states, 2 runs (20 atoms, 75 k-points, 726-point k-mesh for the density of states, spin-polarised): 3.9 to 5.2 min each on 16 vCPUs.", "Of these, the runs added for the analysis of the shells (methods run: r²SCAN+U) used 62 vCPU-minutes.", "Of these, the runs added for the analysis of the band edges (methods run: r²SCAN+U) used 83 vCPU-minutes.", "A calculation may also rest on runs that weren't added for it."]}}